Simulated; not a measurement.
{"material": "amorphous Ge₂₄Ag₉Te₆₇", "family": "selector and phase-change alloys", "design": {"base": "Te", "second": "Ge", "second_percent": 24, "third": "Ag", "third_percent": 9, "fourth": null, "fourth_percent": 0}, "nominal_atomic_percent": {"Ag": 9.0, "Ge": 24.0, "Te": 67.0}, "method": "One cell of this glass, which learned potentials quenched from the melt and DFT then relaxed. One cell's values scatter about the glass's. The melts were cooled under a load, which was chosen to bring six trial glasses near their measured densities. So fast a quench leaves more disorder than a real glass has, and the composition may really crystallise or unmix. VASP then calculated the cells in r²SCAN+rVV10 at one k-point, without spin. A cell counts as relaxed if no force is over 0.15 eV/Å. A learned potential proposes how the ions follow a strain or a field, and directions in which it slides are pinned. That can leave one cell's modulus a fifth too high. The moduli are Voigt's averages, an upper bound. Neighbours are counted within 0.4 Å of the sum of their covalent radii but not across four-membered rings, and their means are over the atoms. The mean bond length averages each kind of bond's median. The formation energy is from the elements' crystals and molecules, whose runs had their own cutoff and k-meshes, with no correction. The electrons' responses are plain r²SCAN's. The spectrum is of independent electrons on a finer mesh, with the empty bands raised by HSE06's shift. Tauc's line is fitted where α is 100,000 to 400,000 per cm. The index is at 1550 nm, from that spectrum alone. The index leaves out the defects' absorption, below the Tauc gap or under 0.25 eV in r²SCAN. A nearly gapless cell's index can be a fifth from the others'.", "check_against_measurements": {"summary": "Against measurements on chalcogenide films and glasses, this method's mean error, and its root-mean-square error in a change, were: density 3% low and 4% (32 cases, and 1 with no value); Young's modulus 14% low and 20% (32 cases); index 7% high and 11% (18 cases); dielectric constant κ 4% high and 24% (8 cases, and 2 with no value); Tauc gap 22% low and 29% (27 cases). Over amorphous materials of all sorts, they were 1% high and 2% for 50 bond lengths, and 1% high and 13% for 53 coordination numbers. Between like materials the Tauc gap did no better than predicting no change. There were too few cases to judge dielectric constant κ. No formation energy or thermal conductivity was compared.", "properties": {"density": {"bar": "met", "least_change_taken_as_resolved": "10%"}, "Young's modulus": {"bar": "missed, with an error in a change of 20%, against a bar of 13% and 44% for predicting no change", "least_change_taken_as_resolved": "22%"}, "refractive index": {"bar": "missed, with an error in a change of 11%, against a bar of 3.5% and 22% for predicting no change", "least_change_taken_as_resolved": "13%"}, "mean bond length": {"bar": "missed, with an error in a change of 2.7% among films, against a bar of 2% and 22% for predicting no change", "least_change_taken_as_resolved": "4%"}, "mean coordination number": {"bar": "missed, with an error in a change of 13% (15% among films), against a bar of 10% and 69% for predicting no change", "least_change_taken_as_resolved": "17%"}}, "failed": {"Tauc gap, between like materials": "an error in a change of 29%, against a bar of 9% and 24% for predicting no change"}}, "atoms_in_the_cell": {"Ag": 10, "Ge": 24, "Te": 68}, "density_g_per_cm3": 5.854, "youngs_modulus_gpa": 25.976, "mean_coordination": 3.078, "mean_bond_length_angstrom": 2.749, "formation_energy_ev_per_atom": 0.041, "refractive_index": 4.832, "tauc_gap_ev": 0.643, "bulk_modulus_gpa": 22.076, "shear_modulus_gpa": 9.961, "hse06_gap_between_levels_at_gamma_ev": 0.838, "failures": ["It gave no response to a field. The electrons didn't reach self-consistency."], "structure_from_the_learned_potential": {"cubic_cell_side_angstrom": 14.68, "positions_angstrom": {"Ag": [[6.506, 4.588, 10.441], [4.607, 9.128, 0.63], [12.983, 1.977, 9.772], [4.671, 6.736, 10.26], [10.002, 2.631, 12.558], [3.887, 14.289, 11.052], [7.324, 13.73, 14.461], [10.581, 6.691, 9.379], [4.899, 8.536, 8.016], [14.371, 6.322, 12.649]], "Ge": [[3.179, 11.52, 4.133], [3.479, 13.682, 6.751], [11.595, 9.409, 10.408], [13.089, 0.343, 13.649], [10.45, 0.359, 1.86], [9.013, 11.171, 3.099], [3.151, 7.062, 0.174], [5.82, 4.555, 6.924], [13.296, 5.14, 7.113], [7.381, 2.879, 0.733], [10.7, 14.183, 7.833], [1.331, 3.001, 5.649], [10.943, 8.506, 0.293], [5.546, 11.091, 11.566], [12.192, 11.626, 6.639], [8.161, 6.783, 5.229], [1.193, 1.831, 12.591], [8.182, 8.408, 12.451], [14.296, 8.546, 0.998], [1.124, 10.756, 6.869], [0.559, 1.78, 1.947], [10.633, 8.923, 3.317], [13.964, 8.813, 9.254], [8.958, 2.86, 8.676]], "Te": [[7.516, 1.558, 13.196], [10.864, 13.823, 14.249], [13.269, 13.928, 7.326], [7.074, 4.055, 4.664], [6.734, 5.406, 0.152], [2.16, 1.136, 3.846], [7.429, 10.958, 5.242], [5.539, 8.556, 12.374], [6.319, 2.436, 8.408], [3.886, 0.77, 0.412], [9.735, 2.915, 1.898], [11.602, 11.958, 4.123], [5.931, 8.099, 4.068], [10.137, 11.694, 8.265], [9.834, 2.846, 6.187], [3.186, 2.292, 10.88], [12.749, 10.672, 0.734], [13.546, 9.298, 6.568], [11.854, 7.756, 12.51], [6.722, 13.105, 7.986], [2.208, 8.08, 9.146], [13.196, 2.928, 3.05], [12.391, 2.902, 13.89], [11.729, 11.912, 11.292], [13.347, 6.22, 9.497], [2.458, 5.296, 8.833], [7.138, 9.267, 1.574], [3.184, 9.458, 5.839], [1.125, 11.263, 9.46], [1.117, 12.873, 5.228], [12.267, 0.322, 3.759], [0.206, 14.222, 0.668], [9.164, 6.213, 13.554], [8.863, 10.357, 14.039], [14.031, 3.715, 11.781], [12.873, 6.37, 1.055], [3.179, 1.645, 7.184], [3.513, 12.175, 12.775], [1.836, 3.398, 0.33], [8.957, 0.123, 6.028], [14.27, 14.664, 11.307], [6.558, 14.545, 10.393], [4.969, 5.494, 3.323], [1.821, 5.64, 2.031], [13.579, 2.578, 7.149], [0.964, 8.8, 3.179], [4.804, 12.724, 0.787], [11.961, 6.304, 3.906], [8.94, 8.885, 9.999], [10.751, 5.846, 6.628], [10.325, 0.973, 9.952], [9.302, 4.563, 10.623], [5.029, 3.71, 12.622], [2.508, 10.731, 1.703], [5.421, 2.027, 2.301], [9.554, 9.125, 5.898], [9.317, 6.548, 2.76], [1.998, 13.937, 8.977], [4.962, 11.127, 9.011], [13.884, 11.359, 12.945], [2.977, 5.68, 12.573], [8.262, 13.704, 2.385], [3.415, 5.304, 6.153], [0.121, 6.277, 5.376], [7.784, 12.446, 11.974], [5.242, 13.047, 3.844], [6.803, 6.587, 8.239], [1.194, 8.453, 13.589]]}}, "structure_relaxed_by_dft": {"cubic_cell_side_angstrom": 14.83, "positions_angstrom": {"Ag": [[6.702, 4.623, 10.661], [4.512, 9.247, 1.047], [12.994, 2.002, 9.981], [4.819, 6.699, 10.354], [10.143, 2.682, 12.708], [3.915, 14.454, 11.097], [7.459, 13.914, 14.476], [10.533, 6.745, 9.283], [4.995, 8.585, 8.176], [14.361, 6.491, 12.723]], "Ge": [[3.206, 11.689, 4.24], [3.552, 13.741, 6.871], [11.66, 9.664, 10.454], [13.227, 0.364, 13.772], [10.482, 0.35, 1.833], [8.984, 11.241, 3.176], [3.181, 7.146, 0.306], [5.918, 4.556, 7.036], [13.491, 5.21, 7.236], [7.482, 2.902, 0.594], [10.717, 14.223, 8.006], [1.461, 2.897, 5.622], [11.122, 8.718, 0.262], [5.686, 11.068, 11.633], [12.259, 11.757, 6.642], [8.283, 6.79, 5.236], [1.187, 1.989, 12.679], [8.335, 8.433, 12.599], [14.49, 8.674, 0.994], [1.101, 11.011, 7.018], [0.609, 1.798, 1.96], [10.722, 8.935, 3.306], [14.137, 8.999, 9.39], [9.077, 2.884, 8.798]], "Te": [[7.607, 1.615, 13.195], [10.955, 13.997, 14.349], [13.278, 14.03, 7.464], [7.082, 3.965, 4.739], [6.897, 5.466, 0.195], [2.282, 0.999, 3.753], [7.178, 11.232, 5.188], [5.686, 8.517, 12.456], [6.412, 2.485, 8.615], [3.898, 0.824, 0.226], [9.774, 2.896, 1.886], [11.578, 12.138, 4.164], [5.949, 8.005, 4.049], [10.219, 11.648, 8.278], [9.964, 2.8, 6.301], [3.275, 2.358, 11.016], [12.981, 10.856, 0.7], [13.711, 9.49, 6.684], [11.924, 7.955, 12.612], [6.86, 13.179, 7.999], [2.264, 8.267, 9.257], [13.44, 2.921, 3.191], [12.521, 2.93, 14.074], [11.822, 12.115, 11.498], [13.407, 6.418, 9.567], [2.534, 5.448, 9.018], [7.146, 9.153, 1.625], [3.169, 9.679, 6.014], [1.166, 11.452, 9.636], [1.177, 13.108, 5.297], [12.307, 0.366, 3.751], [0.175, 14.404, 0.686], [9.355, 6.272, 13.721], [8.925, 10.425, 14.179], [14.069, 3.849, 11.931], [13.035, 6.515, 1.109], [3.255, 1.577, 7.223], [3.592, 12.278, 12.782], [1.773, 3.471, 0.282], [8.991, 0.069, 6.199], [14.464, 0.084, 11.43], [6.634, 14.575, 10.44], [4.993, 5.38, 3.388], [1.821, 5.612, 2.109], [14.062, 2.732, 7.534], [0.924, 8.94, 3.244], [4.792, 12.891, 0.427], [12.178, 6.396, 3.957], [9.014, 8.951, 10.135], [10.898, 5.714, 6.653], [10.381, 0.962, 10.091], [9.504, 4.603, 10.724], [5.076, 3.86, 12.733], [2.469, 10.914, 1.822], [5.498, 1.983, 2.101], [9.564, 9.225, 5.741], [9.509, 6.496, 2.8], [1.978, 14.196, 9.034], [5.057, 11.187, 9.099], [14.027, 11.465, 13.002], [2.996, 5.831, 12.809], [8.267, 13.831, 2.295], [3.459, 5.29, 6.332], [0.149, 6.317, 5.441], [7.87, 12.493, 12.058], [5.315, 13.209, 4.031], [6.912, 6.624, 8.313], [1.222, 8.485, 13.72]]}}, "run_times": ["melt and quench on the learned potential PET-MAD-S 1.6 (with VASP's single points, to correct its pressure), 6 runs (98 to 102 atoms): 3,048 to 5,562 s each on 4 vCPUs (AMD EPYC, Intel Xeon).", "r²SCAN+rVV10 relaxation in VASP, 6 runs (98 to 102 atoms): 653 to 1,487 s each on 16 vCPUs (AMD EPYC, Intel Xeon).", "r²SCAN response to a field in VASP, with no result, 3 runs: 70 to 15,444 s each on 16 vCPUs (AMD EPYC, Intel Xeon).", "r²SCAN+rVV10 elastic constants in VASP, 6 runs (98 to 102 atoms): 909 to 2,707 s each on 16 vCPUs (AMD EPYC, Intel Xeon).", "HSE06 levels in VASP, 4 runs (98 to 102 atoms): 247 to 303 s each on 16 vCPUs (AMD EPYC, Intel Xeon).", "r²SCAN optical spectrum in VASP, 4 runs (98 to 102 atoms): 394 to 704 s each on 16 vCPUs (AMD EPYC, Intel Xeon).", "r²SCAN response to a field in VASP (102 atoms): 15,503 s on 16 vCPUs (AMD EPYC).", "r²SCAN+rVV10 force constants in VASP (102 atoms): 716 s on 16 vCPUs (AMD EPYC)."]}